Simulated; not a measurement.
{"formula": "EuRu2P2", "space_group": "I4/mmm", "property": "Bader charges", "method": {"name": "r²SCAN, with Bader's analysis of the density", "program": "our DFT code", "known_error": "In our tests on over 100 crystals, our DFT code's and VASP's mean charges of an element differed by 0.01 e in the median, and by about 0.3 e at most, in perchlorates, where our DFT code's match a calculation with all the electrons."}, "notes": ["A Bader charge is not an oxidation state: in a salt it's usually smaller, and in an alloy it also counts how the atoms share the space.", "Our own script averages the atoms' charges, and gives any maximum of the density on a bond between two like atoms of a non-metal or metalloid to those atoms.", "Electrons between the atoms, as in an electride, count as an atom's unless the density has a maximum there.", "The remaining notes are on the crystal's structure and ground state.", "r²SCAN puts Eu's filled 4f levels too high, which narrows the gap of a compound of divalent Eu or closes it, and its volume can be 5% too small.", "r²SCAN can choose the wrong magnetic order in a metal."], "values": {"mean_charges_e": {"Eu": 1.42, "Ru": -0.18, "P": -0.53}, "mean_basin_volumes_Å3": {"Eu": 19.0, "Ru": 16.4, "P": 17.7}}, "structure": {"cell": {"a": 4.024, "c": 10.776}, "sites": [["Eu", "2a", 0, 0, 0], ["Ru", "4d", 0, 0.5, 0.25], ["P", "4e", 0, 0, 0.3556]], "relaxed_in": "r²SCAN", "starting_structure": "a calculated one from the Materials Project"}, "ground_state": {"method": "r²SCAN", "program": "our DFT code", "energy_above_hull_meV_per_atom": 0, "magnetic_order": "ferromagnetic"}, "run_times": {"this_property": ["Our DFT code, r²SCAN single point with Bader charges (5 atoms, 972 k-points, spin-polarised): 22 s on 4 vCPUs (AMD EPYC)."]}}